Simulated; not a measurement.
{"formula": "NTe2O7", "space_group": "Pnma", "property": "relaxed structure and formation energy", "method": {"name": "r²SCAN+rVV10", "program": "our DFT code", "known_error": "On layered crystals in our tests, it missed measured formation enthalpies by 0.08 eV per atom and volumes by 1.9% on average. Its competing phases and elements may have used any of our builds. Put on one zero, their energies agreed within 0.13 meV per atom in nine of ten, but about one magnetic run in fifty ended in another state."}, "notes": ["The values with spin–orbit coupling rest on a further run, with no atom moved and the spins started along c. All the others leave it out. In our tests on six compounds, our DFT code and VASP differed by 0.01 eV per atom on average in the coupling's effect on the formation energy.", "The hull is built from a list of measured and predicted phases of these elements, in the same method. Most of those were relaxed by a learned potential and then loosely by DFT, which in a few left the potential's cell as it was.", "A label such as O1 counts that element's sites, in the structure's order.", "Our list of phases has no other structure of this formula, so none was compared.", "Without a U, r²SCAN+rVV10 can turn an insulating oxide or halide with moments into a metal.", "r²SCAN+rVV10 can give a metal moments that are too large, or that the real one lacks, and can choose the wrong order."], "caution": "Some of these results are doubtful; see the notes after them.", "values": {"formation_energy_eV_per_atom": -0.663, "energy_above_hull_meV_per_atom": 185, "cohesive_energy_eV_per_atom": 3.64, "band_gap_eV": 0.0, "states_at_fermi_level_per_eV_per_atom": 0.21, "unenhanced_sommerfeld_coefficient_mJ_per_K2_per_mol_of_atoms": 0.49, "density_g_per_cm3": 4.39, "volume_Å3_per_atom": 14.41, "magnetic_order": "ferromagnetic", "kind_of_order_is_decided_in_this_method": false, "net_moment_μB_per_formula_unit": 1.0, "formation_energy_with_spin_orbit_eV_per_atom": -0.652, "band_gap_with_spin_orbit_eV": 0.0, "states_at_fermi_level_with_spin_orbit_per_eV_per_atom": 0.21, "dimensions_of_bonding": 2, "is_polar": false, "nearest_neighbours_Å": {"N–O": 1.23, "Te–O": 1.9}, "neighbours": {"N": "3 O (2 at 1.23 and 1 at 1.26 Å)", "Te": "4 O at 1.90 to 2.10 Å", "O1 and O4": "1 N at 1.23 to 1.26 Å", "O2, O3 and O5": "2 Te at 1.90 to 2.10 Å (100 to 123° apart)"}, "lowest_mixture_of_other_formulas": [{"formula": "TeO3", "space_group": "R-3c", "share_of_atoms": 0.8, "formation_energy_eV_per_atom": -1.014, "structure_is_from": "the Materials Project"}, {"formula": "N2O4", "space_group": "Im-3", "share_of_atoms": 0.15, "formation_energy_eV_per_atom": -0.233, "structure_is_from": "the Materials Project"}, {"formula": "N2", "space_group": "P4_2/mnm", "share_of_atoms": 0.05, "formation_energy_eV_per_atom": -0.047, "structure_is_from": "the Materials Project"}], "energy_above_that_mixture_meV_per_atom": 185}, "structure": {"cell": {"a": 15.176, "b": 8.7, "c": 4.366}, "sites": [["N", "4c", 0.0584, 0.25, 0.2206], ["Te", "8d", 0.1698, 0.5732, -0.0591], ["O", "4c", 0.1027, 0.25, -0.0234], ["O", "4c", 0.2572, 0.25, 0.3405], ["O", "4c", 0.4031, 0.25, 0.5935], ["O", "8d", 0.0373, 0.1256, 0.3353], ["O", "8d", 0.212, 0.5424, 0.346]], "relaxed_in": "r²SCAN+rVV10", "before_relaxation": {"source": "a calculated one from the Materials Project", "space_group": "Pnma", "cell": {"a": 15.762, "b": 9.079, "c": 4.54}, "sites": [["N", "4c", 0.0564, 0.25, 0.2107], ["Te", "8d", 0.1745, 0.5789, 0.0261], ["O", "4c", 0.112, 0.25, 0.0092], ["O", "4c", 0.2524, 0.25, 0.4349], ["O", "4c", 0.399, 0.25, 0.6617], ["O", "8d", 0.0295, 0.1294, 0.3083], ["O", "8d", 0.2117, 0.5413, 0.4216]]}}, "notes_on_the_results": {"notes": ["DFT reaches this structure both by itself and after a learned potential has taken the relaxation's first steps. No distortion of lower symmetry was looked for, except any that an order of spins or orbitals brings, so the crystal may be unstable against one.", "The states at the Fermi level are averaged over about 0.1 eV. Its bands overlap so little that this average may be what gives it most of them, so they and the Sommerfeld coefficient are only rough.", "The crystal's relaxation moved far from the starting structure.", "Through its 3 O, N shares no corner. Through its 4 O, Te shares an edge with 1 Te, and corners with 2 Te (Te–O–Te 123°).", "The strongest bonds, judged by their lengths, form layers and separate NO₃ groups, and the shortest contact between those is N–O at 2.73 Å.", "The formation energy is relative to N₂ molecules, trigonal Te and O₂ molecules.", "The magnetic order is undecided, since the lowest states are too close to rank with confidence.", "Any gap is under 0.05 eV, as the valence and conduction bands touch or nearly do.", "With spin–orbit coupling it has no gap, as the valence and conduction bands, of both spins together, touch. Without it there is none, as they touch."]}, "run_times": {"relaxation_and_ground_state": ["The learned potential PET-MAD, first guess at the structure, which DFT may not use (40 atoms): 21 s on 4 vCPUs (AMD EPYC).", "Our DFT code, r²SCAN+rVV10 single point, 12 runs: from 13 s (40 atoms, 36 k-points, light settings) to 53 s (80 atoms, 16 k-points, spin-polarised, light settings) on 16 vCPUs, summing to 6.3 min.", "Our DFT code, r²SCAN+rVV10 relaxation, 9 runs (spin-polarised): from 63 s (40 atoms, 30 k-points, 11 steps) to 3.2 min (40 atoms, 72 k-points, 11 steps) on 16 vCPUs, summing to 20 min.", "Our DFT code, r²SCAN+rVV10 single point with band energies, 5 runs (40 atoms, 180 k-points, spin-polarised): from 50 s (bands at 18 k-points) to 2.6 min (bands at 117 k-points) on 16 vCPUs, summing to 8.5 min.", "Our DFT code, r²SCAN+rVV10 single point with density of states (40 atoms, 32 k-points, 256-point k-mesh for the density of states, spin-polarised): 2.2 min on 16 vCPUs (Intel Xeon).", "Our DFT code, r²SCAN+rVV10+SOC single point with density of states (40 atoms, 32 k-points, 256-point k-mesh for the density of states): 32 min on 16 vCPUs (Intel Xeon).", "Our DFT code, r²SCAN+rVV10+SOC single point with band energies (40 atoms, 32 k-points, bands at 22 k-points): 3.6 min on 16 vCPUs (Intel Xeon).", "Together these used 19 vCPU-hours."]}}